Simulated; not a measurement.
{"formula": "HfRh6Ga5", "space_group": "Cmmm", "property": "Bader charges", "method": {"name": "r²SCAN, with Bader's analysis of the density", "program": "our DFT code", "known_error": "In our tests on over 100 crystals, our DFT code's and VASP's mean charges of an element differed by 0.01 e in the median, and by about 0.3 e at most, in perchlorates, where our DFT code's match a calculation with all the electrons."}, "notes": ["Sites are numbered by element in the order of the structure's list, and are given only where an element's atoms differ by 0.05 e or more.", "A Bader charge is not an oxidation state: in a salt it's usually smaller, and in an alloy it also counts how the atoms share the space.", "Our own script averages the atoms' charges, and gives any maximum of the density on a bond between two like atoms of a non-metal or metalloid to those atoms.", "Electrons between the atoms, as in an electride, count as an atom's unless the density has a maximum there.", "The values leave out spin–orbit coupling."], "values": {"mean_charges_e": {"Hf": 1.74, "Rh": -0.77, "Ga": 0.57}, "charges_of_unlike_sites_e": {"Rh1": -0.84, "Rh2": -0.73, "Ga1": 0.61, "Ga2": 0.5, "Ga3": 0.63}, "mean_basin_volumes_Å3": {"Hf": 11.7, "Rh": 16.8, "Ga": 11.4}}, "structure": {"cell": {"a": 4.19, "b": 12.565, "c": 6.443}, "sites": [["Hf", "2a", 0, 0, 0], ["Rh", "4l", 0, 0.5, 0.2635], ["Rh", "8n", 0, 0.1699, 0.2552], ["Ga", "2d", 0, 0, 0.5], ["Ga", "4i", 0, 0.333, 0], ["Ga", "4j", 0, 0.335, 0.5]], "relaxed_in": "r²SCAN", "starting_structure": "a calculated one from the Alexandria database"}, "ground_state": {"method": "r²SCAN", "program": "our DFT code", "energy_above_hull_meV_per_atom": 6, "magnetic_order": "none"}, "run_times": {"this_property": ["Our DFT code, r²SCAN single point with Bader charges (12 atoms, 540 k-points): 16 s on 16 vCPUs (AMD EPYC)."]}}